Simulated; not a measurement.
{"formula": "K3Np3SnS8", "space_group": "R-3m", "property": "orbital make-up of the electronic states", "method": {"name": "r²SCAN+rVV10, with Löwdin's projections of the states", "program": "our DFT code", "known_error": "In our tests on 61 crystals, our DFT code and VASP agreed within 0.05 eV on a centre and 1 point on a share nine times in ten, but another choice of orbitals often changes a share by 10 to 60% of itself, and typically moves a centre by 0.1 eV, or by 0.3 for an early metal's d and 0.7 for a metal's p."}, "notes": ["Our DFT code projects the states on free atoms' orbitals, made orthogonal by Löwdin's method, and our own script averages over energy, so counts and shares are approximate.", "A shell's centre is the mean energy of the middle 80% of its filled states, over all its element's atoms, and its marks are the means around their 10% and 90% points. Its count includes its share of the bonds, so a formally empty shell has one too.", "In reality the 5f states of Np are much changed by spin–orbit coupling and by correlation, which are left out, so their figures are only a rough guide.", "Densities of states are of both spins, and are converged to about 5%, except beside narrow peaks and in dips. Those at the Fermi level are averaged over about 0.1 eV, so beside a steep edge they take in its tail.", "The empty d shell of K isn't projected on, though those of Ca, Sr and Ba are. So the other atoms' figures take in part of that weight, and can read up to about a fifth higher than they would beside one of those three.", "The rest of the states lies in shells that aren't named, such as most elements' outer s, or in no orbital, as between the atoms. Most metals' empty p shells aren't projected on, so their neighbours' counts and shares take in part of that weight.", "The d shell of Np is wide enough to take in part of the neighbours' states, so its weight in the filled states and at the Fermi level can be too high.", "These states are calculated without spin–orbit coupling, which would split Sn 5p.", "The remaining notes are on the crystal's structure and ground state.", "A partly filled 5f shell has several states in r²SCAN, and a calculation can end in one that is up to 0.1 eV per atom above the lowest, with another gap and another ranking of the magnetic orders.", "The ground state's moments on neptunium are the spins alone, without the orbital moments that spin–orbit coupling brings. The real moments on neptunium, and their order, may be quite different, or they may vanish.", "r²SCAN+rVV10 can give a metal moments that are too large, or that the real one lacks, and can choose the wrong order."], "caution": "The crystal's structure or ground state is in some doubt; see the notes after the results.", "values": {"filled_shells": {"K 3p": {"electrons_per_atom": 6.0, "centre_eV": -14.37, "lower_mark_eV": -14.5, "upper_mark_eV": -14.1}, "Np 6d": {"electrons_per_atom": 2.0, "centre_eV": null, "lower_mark_eV": null, "upper_mark_eV": -1.9}, "Np 5f": {"electrons_per_atom": 4.1, "centre_eV": -0.9, "lower_mark_eV": -2.5, "upper_mark_eV": -0.4}, "Sn 5s": {"electrons_per_atom": 1.4, "centre_eV": -7.12, "lower_mark_eV": -12.9, "upper_mark_eV": -0.6}, "Sn 5p": {"electrons_per_atom": 1.8, "centre_eV": null, "lower_mark_eV": null, "upper_mark_eV": -3.7}, "S 3p": {"electrons_per_atom": 4.7, "centre_eV": -3.14, "lower_mark_eV": -4.5, "upper_mark_eV": -2.2}}, "states_at_the_fermi_level_per_eV_per_atom": 0.32, "mean_states_per_eV_per_atom_in_ranges_from_the_fermi_level": {"−1.5 to 0 eV": 0.53, "−0.3 to 0 eV": 0.27, "0 to 0.3 eV": 0.25, "0 to 1.5 eV": 0.41}, "shares_at_the_fermi_level_percent": {"Np 5f": 55, "S 3p": 27, "Np 6d": 9, "Sn 5s": 7, "the rest": 3}, "states_at_the_fermi_level_per_eV_per_atom_of_its_element": {"Np 6d": 0.14, "Np 5f": 0.88, "Sn 5s": 0.35, "Sn 5p": 0.015, "S 3p": 0.16}}, "structure": {"cell": {"a": 8.13, "c": 21.927}, "sites": [["K", "9d", 0.5, 0, 0.5], ["Np", "9e", 0.5, 0, 0], ["Sn", "3a", 0, 0, 0], ["S", "6c", 0, 0, 0.2647], ["S", "18h", 0.173, 0.827, 0.6012]], "relaxed_in": "r²SCAN+rVV10", "starting_structure": "a calculated one from the Alexandria database"}, "ground_state": {"method": "r²SCAN+rVV10", "program": "our DFT code", "energy_above_hull_meV_per_atom": 38, "magnetic_order": "ferromagnetic", "kind_of_order_is_decided_in_this_method": false}, "notes_on_the_results": {"notes": ["Part of Np 6d lies far down, among the s bands, which pull its lower mark down to −12.9 eV, and can pull its centre too, which comes out at −4.93 eV, so neither is given as a value.", "Part of Sn 5p lies far down, among the s bands, which pull its lower mark down to −12.9 eV, and can pull its centre too, which comes out at −6.15 eV, so neither is given as a value.", "Energies are from the Fermi level, and states are counted down to −12 eV, or −17 for K 3p, Np 6d, Sn 5s, Sn 5p and S 3p. A shell may have gaps between its marks, so its centre is a mean and needn't be a level. Weight in a distant band can pull a mark far out, and the centre too.", "Within 1.5 eV of the Fermi level the density of states, per eV and atom and averaged over about 0.1 eV, is highest (1.91) at +1.25 eV. It stays above half of that from +1.18 to +1.38 eV. Unaveraged, it is under 0.002, as in a gap or a very light band, from about −2.02 to −1.02 eV.", "The remaining notes are on the crystal's structure and ground state.", "The magnetic order is undecided, since the lowest states are too close to rank with confidence.", "The ground state's Fermi level lies about 0.7 eV below a gap of about 0.5 eV, with 2 holes between them for every 15 atoms. r²SCAN puts the filled 5f levels of neptunium too high and the empty ones too low, which can close a gap, and then makes its magnetic order unreliable.", "Spin–orbit coupling takes the ground state's density of states at the Fermi level from 0.32 to 0.42 per eV per atom."]}, "run_times": {"this_property": ["Our DFT code, r²SCAN+rVV10 single point with density of states (15 atoms, 6×6×6 k-mesh, 10×10×10 k-mesh for the density of states, spin-polarised): 3.4 min on 16 vCPUs (Intel Xeon)."]}}